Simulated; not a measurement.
{"material": "amorphous La₇₈Zr₂₂ oxide", "family": "amorphous high-κ oxides", "design": {"base": "La", "second": "Zr", "second_percent": 22, "third": null, "third_percent": 0, "fourth": null, "fourth_percent": 0, "nitrogen": 0}, "nominal_atomic_percent": {"La": 29.89, "O": 61.69, "Zr": 8.43}, "method": "One cell of this glass, which learned potentials quenched from the melt and DFT then relaxed. One cell's values scatter about the glass's. Springs kept the hot anions from pairing. So fast a quench leaves more disorder than a real glass has, and the composition may really crystallise or unmix. VASP then calculated the cells in r²SCAN+rVV10 at one k-point, without spin. A cell counts as relaxed if no force is over 0.15 eV/Å. A learned potential proposes how the ions follow a strain or a field, and directions in which it slides are pinned. That can leave one cell's modulus a fifth too high. The moduli are Voigt's averages, an upper bound. Neighbours are counted within 1.32 times the cation's usual distance to its three nearest anions, and their means are over the cations. The mean bond length averages each kind of bond's median. The formation energy is from the elements' crystals and molecules, whose runs had their own cutoff and k-meshes, with no correction. The electrons' responses are plain r²SCAN's. The spectrum is of independent electrons on a finer mesh, with the empty bands raised by HSE06's shift. Tauc's line is fitted where α is 30,000 to 200,000 per cm, and no gap is given where it ends well below the cells' lowest transitions. The index is at 633 nm, from ε∞ in a finite field, with that spectrum's dispersion.", "check_against_measurements": {"summary": "Against measurements on dense films and bulk glasses of oxides and oxynitrides, this method's mean error, and its root-mean-square error in a change, were: density 1% low and 5% (45 cases); Young's modulus 18% low and 21% (29 cases); index 1% high and 3% (34 cases); dielectric constant κ 3% low and 37% (76 cases); Tauc gap 13% low and 23% (31 cases, and 1 with no value). Over amorphous materials of all sorts, they were 1% high and 2% for 50 bond lengths, and 1% high and 13% for 53 coordination numbers. No formation energy or thermal conductivity was compared.", "properties": {"density": {"bar": "met", "least_change_taken_as_resolved": "12%"}, "Young's modulus": {"bar": "missed, with an error in a change of 21% (23% among films), against a bar of 11% and 64% for predicting no change", "least_change_taken_as_resolved": "26%"}, "refractive index": {"bar": "missed, with an error in a change of 4.1% among films, against a bar of 3.5% and 19% for predicting no change", "least_change_taken_as_resolved": "7%"}, "dielectric constant κ": {"bar": "missed, with an error in a change of 37% (45% among films), against a bar of 15% and 90% for predicting no change", "least_change_taken_as_resolved": "57%"}, "Tauc gap": {"bar": "missed, with an error in a change of 23%, against a bar of 9% and 39% for predicting no change", "least_change_taken_as_resolved": "26%"}, "mean bond length": {"bar": "missed, with an error in a change of 2.7% among films, against a bar of 2% and 22% for predicting no change", "least_change_taken_as_resolved": "4%"}, "mean coordination number": {"bar": "missed, with an error in a change of 13% (15% among films), against a bar of 10% and 69% for predicting no change", "least_change_taken_as_resolved": "17%"}}}, "known_limit": "In the comparison with measurements, five of nine films with much La or Zr had a calculated κ of 1.6 to 1.8 times the measured one, though two of LaLuO₃ had a third too little. So a rise in κ that comes from adding either may not be real.", "atoms_in_the_cell": {"La": 30, "O": 61, "Zr": 8}, "density_g_per_cm3": 6.213, "youngs_modulus_gpa": 90.849, "mean_coordination": 6.447, "mean_bond_length_angstrom": 2.399, "formation_energy_ev_per_atom": -3.705, "bulk_modulus_gpa": 82.238, "shear_modulus_gpa": 34.52, "failures": [], "structure_from_the_learned_potential": {"cubic_cell_side_angstrom": 11.632, "positions_angstrom": {"La": [[0.117, 8.466, 6.109], [11.585, 0.05, 4.022], [2.446, 8.075, 3.527], [6.612, 2.93, 1.108], [5.939, 4.454, 4.911], [4.34, 11.096, 2.256], [2.004, 3.793, 9.59], [3.55, 7.055, 7.417], [0.2, 5.673, 1.002], [3.878, 5.097, 1.845], [1.864, 4.588, 4.797], [9.798, 2.165, 1.569], [5.417, 10.486, 5.797], [4.76, 2.293, 7.638], [7.86, 6.985, 6.744], [3.808, 8.37, 11.55], [9.445, 8.423, 3.302], [0.369, 9.764, 0.838], [2.285, 10.986, 8.045], [5.938, 9.41, 9.253], [9.201, 8.283, 9.995], [5.938, 5.338, 9.428], [11.154, 5.495, 7.302], [7.366, 6.497, 1.106], [1.622, 2.212, 1.392], [9.537, 4.836, 3.899], [9.124, 10.905, 6.971], [7.666, 10.371, 0.866], [10.763, 0.755, 10.142], [9.439, 4.276, 10.214]], "O": [[3.128, 1.47, 9.254], [7.921, 9.052, 8.013], [0.171, 9.273, 3.492], [5.83, 1.781, 10.833], [7.655, 11.154, 5.318], [4.349, 6.296, 4.258], [0.354, 0.946, 8.204], [3.55, 0.494, 6.417], [5.062, 0.686, 4.165], [10.179, 3.514, 7.989], [8.915, 1.078, 8.315], [6.838, 2.216, 5.79], [2.656, 9.477, 1.635], [5.421, 3.744, 2.805], [9.36, 0.326, 3.152], [2.719, 3.141, 3.191], [5.34, 10.471, 0.038], [5.772, 5.965, 7.047], [1.781, 6.074, 2.705], [9.949, 7.098, 5.326], [9.779, 1.674, 5.857], [7.122, 3.024, 8.614], [7.223, 8.691, 2.448], [4.069, 4.198, 8.739], [6.784, 0.621, 2.126], [1.505, 6.088, 8.752], [1.232, 3.757, 7.34], [2.185, 4.287, 0.33], [10.818, 6.352, 10.485], [7.165, 8.176, 11.095], [8.707, 1.854, 11.087], [4.624, 7.338, 9.542], [3.486, 1.04, 0.669], [11.388, 9.707, 10.155], [8.59, 4.379, 0.731], [5.75, 0.152, 8.706], [6.7, 8.433, 5.344], [1.741, 6.864, 5.655], [8.103, 10.859, 10.212], [8.326, 4.62, 6.037], [11.323, 3.65, 2.32], [4.875, 7.303, 1.748], [4.374, 9.246, 7.39], [7.246, 6.148, 3.608], [11.511, 0.476, 0.91], [11.243, 10.683, 6.041], [3.881, 3.281, 5.654], [8.244, 6.058, 9.095], [1.638, 8.716, 7.983], [4.446, 9.325, 3.974], [10.686, 7.755, 8.093], [9.95, 6.511, 2.275], [5.762, 4.997, 0.186], [2.276, 0.377, 3.218], [8.188, 2.877, 3.258], [3.338, 10.33, 9.979], [9.737, 9.17, 0.999], [11.416, 2.913, 10.834], [1.175, 1.749, 5.257], [11.257, 4.277, 5.355], [1.477, 7.721, 11.435]], "Zr": [[0.677, 7.762, 9.544], [3.24, 1.578, 4.621], [5.808, 7.706, 3.71], [4.269, 0.437, 10.604], [7.382, 1.085, 9.681], [8.407, 2.825, 6.957], [11.594, 2.298, 6.756], [7.542, 1.061, 3.98]]}}, "structure_relaxed_by_dft": {"cubic_cell_side_angstrom": 11.621, "positions_angstrom": {"La": [[0.131, 8.465, 6.075], [11.568, 0.074, 4.036], [2.463, 8.049, 3.505], [6.61, 2.921, 1.117], [5.931, 4.446, 4.903], [4.338, 11.078, 2.256], [1.988, 3.769, 9.56], [3.549, 7.015, 7.395], [0.19, 5.644, 0.972], [3.879, 5.081, 1.823], [1.86, 4.57, 4.776], [9.776, 2.135, 1.574], [5.437, 10.473, 5.812], [4.766, 2.292, 7.624], [7.847, 6.972, 6.739], [3.772, 8.369, 11.527], [9.417, 8.448, 3.311], [0.362, 9.751, 0.856], [2.263, 11.001, 8.035], [5.913, 9.38, 9.242], [9.188, 8.276, 9.995], [5.924, 5.329, 9.44], [11.122, 5.502, 7.282], [7.387, 6.489, 1.104], [1.624, 2.209, 1.375], [9.528, 4.832, 3.88], [9.145, 10.846, 7.021], [7.66, 10.372, 0.85], [10.753, 0.71, 10.135], [9.433, 4.259, 10.2]], "O": [[3.137, 1.474, 9.252], [7.891, 9.033, 8.011], [0.145, 9.288, 3.534], [5.846, 1.77, 10.835], [7.693, 11.147, 5.364], [4.346, 6.284, 4.271], [0.386, 1.0, 8.241], [3.557, 0.479, 6.4], [5.09, 0.683, 4.16], [10.175, 3.517, 7.985], [8.926, 1.082, 8.288], [6.814, 2.21, 5.811], [2.633, 9.481, 1.637], [5.398, 3.708, 2.803], [9.342, 0.285, 3.152], [2.715, 3.126, 3.173], [5.328, 10.462, 0.04], [5.76, 5.943, 7.042], [1.776, 6.068, 2.664], [9.904, 7.139, 5.323], [9.799, 1.703, 5.826], [7.131, 3.011, 8.607], [7.179, 8.701, 2.431], [4.064, 4.194, 8.741], [6.795, 0.621, 2.112], [1.467, 6.089, 8.757], [1.239, 3.789, 7.301], [2.194, 4.29, 0.3], [10.771, 6.377, 10.496], [7.136, 8.154, 11.076], [8.701, 1.834, 11.08], [4.586, 7.305, 9.543], [3.486, 1.038, 0.668], [11.398, 9.767, 10.137], [8.603, 4.378, 0.746], [5.756, 0.138, 8.709], [6.726, 8.422, 5.313], [1.732, 6.851, 5.635], [8.156, 10.847, 10.177], [8.322, 4.621, 6.024], [11.301, 3.609, 2.331], [4.788, 7.328, 1.772], [4.392, 9.199, 7.374], [7.213, 6.132, 3.568], [11.5, 0.472, 0.922], [11.299, 10.696, 6.082], [3.878, 3.278, 5.643], [8.23, 6.047, 9.092], [1.653, 8.71, 7.959], [4.433, 9.316, 3.994], [10.678, 7.79, 8.084], [9.958, 6.525, 2.286], [5.774, 4.996, 0.202], [2.277, 0.37, 3.223], [8.178, 2.86, 3.279], [3.314, 10.328, 9.975], [9.71, 9.16, 0.984], [11.402, 2.926, 10.857], [1.199, 1.759, 5.261], [11.24, 4.285, 5.344], [1.45, 7.737, 11.41]], "Zr": [[0.67, 7.79, 9.511], [3.255, 1.57, 4.608], [5.794, 7.707, 3.7], [4.272, 0.437, 10.594], [7.386, 1.086, 9.663], [8.412, 2.815, 6.932], [11.595, 2.305, 6.753], [7.528, 1.047, 3.985]]}}, "run_times": ["melt and quench on the learned potential PET-MAD-S 1.6, 3 runs (99 atoms): 3,971 to 5,597 s each on 4 vCPUs (Intel Xeon).", "r²SCAN+rVV10 relaxation in VASP, 6 runs (99 to 102 atoms): 875 to 1,813 s each on 16 vCPUs (AMD EPYC).", "r²SCAN response to a field in VASP, 4 runs (99 to 102 atoms): 2,465 to 5,806 s each on 16 vCPUs (AMD EPYC, Intel Xeon).", "r²SCAN+rVV10 force constants in VASP, 4 runs (99 to 102 atoms): 1,096 to 2,836 s each on 16 vCPUs (AMD EPYC, Intel Xeon).", "r²SCAN+rVV10 elastic constants in VASP, 6 runs (99 to 102 atoms): 1,874 to 5,155 s each on 16 vCPUs (AMD EPYC, Intel Xeon).", "HSE06 levels in VASP, 4 runs (99 to 102 atoms): 515 to 811 s each on 16 vCPUs (AMD EPYC).", "r²SCAN optical spectrum in VASP, 4 runs (99 to 102 atoms): 1,427 to 2,130 s each on 16 vCPUs (AMD EPYC, Intel Xeon).", "melt and quench on the learned potential PET-MAD-S 1.6 (with VASP's single points, to correct its pressure), 3 runs (102 atoms): 8,254 to 13,406 s each on 4 vCPUs (AMD EPYC)."]}